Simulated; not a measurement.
{"formula": "CsTi2Cl7", "space_group": "P2_1/m", "property": "refractive index and optical absorption", "method": {"name": "r²SCAN+U+rVV10 by independent particles, moved to HSE06's gap, without excitons, local fields, phonons or spin–orbit coupling", "program": "dft", "known_error": "We have no test on magnets, and in our tests on 54 other crystals with direct gaps over 1.2 eV, it missed the refractive index measured below the gap by 3% on average."}, "notes": ["In a magnet one shift for all transitions is crude, and those within an ion's own shell, which colour many such crystals, are missing.", "The onsets share the error of HSE06's gap. In our tests on 44 magnetic insulators of 3d metals, HSE06 missed the measured gap, mostly an edge of absorption, by 0.7 eV on average, and was usually too wide.", "Coordinates of k are in the reciprocal axes of the conventional cell.", "The remaining notes are on the crystal's structure and ground state.", "In our tests on five chlorides and bromides, the gap in r²SCAN with a U was up to 1.5 eV too narrow.", "r²SCAN+U+rVV10 can choose the wrong magnetic order, or give one to a crystal that really has none.", "A U can give moments to a compound with one d electron that really has none, as it does the metal SrVO₃, and VO₂, whose ions really pair."], "caution": "Some of these results are doubtful; see the notes after them.", "structure": {"cell": {"a": 6.27, "b": 11.711, "c": 7.209, "beta": 90.96}, "sites": [["Cs", "2e", 0.0585, 0.25, 0.3627], ["Ti", "4f", 0.4054, 0.1102, 0.8546], ["Cl", "2e", 0.1062, 0.25, 0.8644], ["Cl", "2e", 0.5621, 0.25, 0.6363], ["Cl", "2e", 0.5544, 0.25, 0.0891], ["Cl", "4f", 0.2503, 0.004, 0.6264], ["Cl", "4f", 0.2647, 0.5006, 0.1132]], "relaxed_in": "r²SCAN+U+rVV10 (U = 1.4 eV on Ti)", "starting_structure": "a calculated one from the Materials Project"}, "values": {"refractive_index_at_long_wavelengths": 1.85, "electronic_permittivity": 3.43, "refractive_index_at_589_nm": 1.91, "refractive_index_at_589_nm_by_polarisation": {"at 30° from a": 1.82, "at 31° from c": 1.94, "along b": 1.96}, "birefringence_at_long_wavelengths": 0.101, "birefringence_at_589_nm": 0.133, "abbe_number": 18, "onset_of_direct_absorption_at_1_per_μm_eV": 2.81, "onset_above_band_gap_eV": 0.0, "onset_of_direct_absorption_at_10_per_μm_eV": 4.6, "direct_absorption_at_589_nm_per_μm": 0, "efficiency_of_an_ideal_solar_cell_0.5_μm_thick_by_direct_absorption_percent": 3.4}, "ground_state": {"method": "r²SCAN+U+rVV10", "program": "dft", "energy_above_hull_meV_per_atom": 7, "magnetic_order": "antiferromagnetic"}, "notes_on_the_results": {"notes": ["Every transition is moved up by 0.90 eV, which makes the least direct gap 2.81 eV, as in HSE06. That is also its band gap.", "The transition across r²SCAN+U+rVV10's least direct gap, at the zone-boundary point k = (0.5, 0, 0), is weak: its Kane energy 2|p|²/m is 0.03 eV, as a mean over polarisations. The first transition at that point whose mean Kane energy is 1 eV or more lies 2.46 eV higher.", "Some polarisation reaches 1 per μm at 2.81 eV, but from 3.51 to 3.77 eV none does, and only at 4.59 eV do they all. The first polarisation lies along b and the last at 30° from a, 90° apart. In between, the strongest absorption falls back to 0.00 per μm, at 4.32 eV.", "Up to 10 eV, the mean ε₂, smoothed, has 5 peaks, of which the lowest in energy and the most prominent are 0.24 at 3.2 eV, 2.8 at 5.9 eV, 3.3 at 6.7 eV and 3.3 at 7.4 eV.", "Sunlight (AM1.5G) offers 3.0 mA/cm² above the band gap of 2.81 eV, of which a film 500 nm thick on a mirror, with no reflection at its front, absorbs 1.5. With only the radiative loss of a perfect absorber with that gap, a film's efficiency would be 3.4%.", "A weaker band lies below the main absorption, and the onset at 1 per μm may be either's.", "The remaining notes are on the crystal's structure and ground state.", "The crystal lies 7 meV per atom above another structure of this formula, a measured one (COD 1540763) in space group P2/c."]}, "run_times": {"this_property": ["HSE06 single point with band energies (20 atoms, 18 k-points, bands at 8 k-points, spin-polarised): 80 s on 32 vCPUs (AMD EPYC).", "r²SCAN+U+rVV10 single point with independent-particle optics, 2 runs (20 atoms, 72 k-points, spin-polarised): 2.2 min (1 k-point for the optics, 56 empty bands) and 40 min (115 empty bands) on 16 vCPUs (AMD EPYC).", "Together these used 12 vCPU-hours."]}}